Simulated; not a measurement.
{"material": "amorphous SiO₂/largely crystalline HfO₂ with an oxide layer of Sr, at 10.9×10¹⁴ cations/cm²", "family": "thinner and thicker dipole layers between amorphous silica and largely crystalline hafnia", "design": {"dopant": "Sr", "codopant": null, "share": 50, "cations": 12}, "added_cations_1e14_per_cm2": {"Sr": 10.88}, "method": "Learned potentials made this structure. NEP89 quenched the two films, and PET-MAD relaxed them, and then, with every mass set to 25 u, melted the middle of the stack at 5000 K, held it at 3200 K for 4.5 ps, cooled it to 1400 K in 9 ps and then to 100 K, and relaxed it. r²SCAN at 500 eV (PAW, Γ point, dipole correction) then relaxed it for up to 12 steps, towards 0.12 eV/Å. Atoms tagged 0 stayed where the potentials put them, and those tagged 2 moved as one body. The undoped stacks' and crystalline oxides' values were calculated beforehand in the DFT code, with the same PAW files. A threshold shift is the vacuum step of a blank, which is the same stack with a layer of HfO₂, less this stack's. The blank's layer has as many cations as this one. What HSE06 adds to the blank is taken from a blank with eight. No cell was tested for whether bonds still join the silica to the hafnia.", "check_against_measurements": "At this dose the method failed its check. With La, Al and Y, mean shifts from the blank were 0.37 V off, where predicting no shift gives 0.29, though the three came out in the measured order. From the stack with no layer, which wasn't the check's zero, they were 0.20 V off. The measured values were interpolated or scaled from other doses, and the other elements and quantities are unchecked at this one. Measured with Sr alone, in other stacks: the most negative of five caps of unknown dose (Kirsch et al., Applied Physics Letters, 2008), whose shifts were 0.25 to 0.6 V in size (Sivasubramani et al., VLSI Symposium 2007).", "limits": "There is no silicon channel, gate metal or fixed charge, and the layer was put at the interface by hand. The potentials have no explicit long-range electrostatics. PET-MAD's energies favour large dipoles more than r²SCAN's do, so it probably exaggerates differences between layers. The slab's free faces can set its gap. The melt's height is fixed by an assumed volume for each oxide, which the added thickness mostly repeats.", "note": "This is one small glass. Its step scatters from glass to glass by 0.6 to 1.2 V, depending on the layer, so only the mean of many is a prediction. A state's shares are as the DFT code divides it among the atoms, and another division would give other shares.", "zero_of_the_shifts": "The blank only adds HfO₂ to HfO₂, which should shift nothing, yet its vacuum step lies 0.41 ± 0.05 V from that of the stack with no layer, for an unknown cause. So the zero of these shifts is unsure by about that much, and those from the blank were mostly more negative than the measured ones.", "threshold_shift_of_all_cells_V": {"mean": -1.608, "standard_error": 0.092, "cells": 128, "mean_from_the_stack_with_no_layer": -1.198}, "r2SCAN": {"vacuum_step_hafnia_less_silica_eV": -0.11, "slab_gap_eV": 3.933, "highest_filled_state_shares": {"Si": 0.0, "O": 0.95, "Hf": 0.04, "Sr": 0.0}, "lowest_empty_state_shares": {"Si": 0.13, "O": 0.64, "Hf": 0.01, "Sr": 0.21}, "threshold_shift_V": -1.966, "largest_force_left_eV_per_angstrom": 0.055, "dopants": {"Sr": {"effective_coordination_number": 5.43, "oxygen_bond_angstrom": 2.534, "share_of_its_oxygens_on_Si": 0.69, "share_of_its_oxygens_on_Hf": 0.41}}, "Si_O_Si_bridges": 37, "oxygens_on_one_Si": 22, "O_O_bonds": 0}, "structure_from_the_learned_potentials": {"cell_angstrom": [10.5, 10.5, 30.0], "elements": "Si Si Si O O Si O Si O O O O O Si O Si O Si O O O Si O O Si O O O O O Si Si Si O Si Si O Si O O O O Si O Si O O O O O Si Si O O O Si Si O O O Si O O Si O O O O O O O O Hf O O O Hf O O O O O O O O O O O Hf Hf O O O O Hf O Hf Hf Hf Hf Hf O O O O Hf O Hf O Hf Hf O O O O Hf O O Hf O Hf Hf Hf O O Hf Hf O Hf Hf O O O O Hf O O O O O O O O O O O Sr O Sr O Sr Sr O O O O O Sr Sr Sr O Sr Sr Sr O Sr O Sr", "tags": "100000100111101010100010000011111100110000011010001111111110111101101000122212212212222111111221112121211212122211211122211221112212212111221221111111111111111111111111", "positions_angstrom": [[6.671, 3.834, 14.656], [4.351, 6.326, 8.671], [2.448, 8.462, 7.823], [2.838, 4.144, 5.983], [7.627, 9.33, 5.125], [5.653, 1.527, 7.572], [5.171, 0.761, 8.909], [7.677, 0.293, 5.819], [6.146, 0.677, 6.253], [1.51, 1.941, 12.156], [9.385, 8.991, 9.382], [3.917, 6.298, 10.237], [6.305, 3.186, 13.191], [7.079, 5.138, 5.925], [6.489, 7.946, 12.079], [1.261, 4.443, 6.232], [0.978, 2.284, 9.471], [0.442, 7.311, 6.173], [4.537, 9.238, 10.585], [1.574, 8.473, 6.439], [0.241, 3.421, 5.431], [9.214, 2.897, 5.748], [9.913, 4.369, 9.995], [8.537, 1.519, 5.088], [8.112, 7.9, 5.755], [5.745, 7.101, 8.513], [7.882, 7.853, 7.376], [10.353, 6.924, 7.624], [2.106, 4.444, 10.209], [9.008, 0.36, 15.483], [10.416, 7.8, 9.029], [9.426, 10.277, 10.429], [9.292, 5.725, 10.652], [1.033, 9.217, 13.854], [7.291, 6.694, 8.365], [4.309, 4.074, 6.661], [0.14, 8.952, 16.381], [4.832, 9.897, 17.652], [3.362, 9.729, 8.171], [4.557, 2.524, 6.973], [8.149, 4.062, 5.363], [8.451, 0.153, 7.237], [8.473, 1.536, 8.105], [10.436, 6.865, 10.353], [4.025, 10.334, 9.524], [7.405, 5.312, 7.517], [1.433, 8.4, 9.084], [3.285, 7.091, 7.737], [7.002, 2.208, 8.175], [9.685, 7.836, 5.321], [5.234, 8.928, 12.142], [0.834, 8.147, 15.076], [7.994, 6.317, 9.762], [5.515, 3.406, 15.768], [8.771, 10.097, 11.862], [9.064, 9.574, 16.49], [1.453, 1.338, 10.705], [8.897, 1.089, 9.604], [4.021, 8.195, 12.955], [4.376, 4.826, 8.096], [2.954, 5.347, 11.258], [8.77, 5.671, 12.128], [4.01, 4.551, 12.171], [0.846, 3.895, 9.372], [0.984, 4.418, 7.852], [2.991, 0.782, 10.355], [5.502, 10.385, 12.831], [9.368, 2.627, 7.345], [2.042, 1.126, 16.447], [7.318, 6.586, 5.19], [1.026, 5.926, 5.595], [5.529, 4.662, 5.735], [1.682, 9.7, 20.97], [3.812, 6.44, 23.089], [6.299, 1.194, 24.848], [3.812, 9.94, 23.091], [7.334, 2.878, 20.89], [6.341, 6.441, 22.891], [1.094, 6.436, 22.912], [5.951, 2.89, 19.536], [6.298, 4.692, 24.846], [3.499, 1.187, 24.909], [4.99, 1.178, 21.304], [8.739, 8.188, 24.912], [1.053, 4.687, 24.868], [6.299, 8.197, 24.841], [9.068, 2.934, 23.097], [7.69, 0.809, 20.702], [6.104, 10.003, 20.767], [4.047, 2.779, 20.346], [7.737, 8.774, 20.764], [10.327, 4.588, 21.202], [4.637, 4.651, 21.263], [6.341, 9.948, 22.887], [2.35, 6.438, 24.492], [4.973, 8.566, 16.776], [7.088, 6.813, 20.772], [2.066, 4.333, 18.184], [10.186, 1.185, 23.392], [9.233, 10.019, 20.1], [7.592, 9.939, 24.476], [5.669, 6.538, 19.442], [1.095, 9.939, 22.911], [8.11, 8.389, 15.939], [5.201, 8.126, 21.293], [2.35, 2.936, 24.491], [8.439, 6.807, 19.29], [10.183, 4.685, 23.394], [3.489, 2.551, 18.338], [7.591, 6.438, 24.478], [2.35, 9.938, 24.492], [9.068, 9.936, 23.095], [2.638, 8.052, 20.53], [5.919, 10.057, 18.824], [6.343, 2.937, 22.889], [0.593, 2.84, 20.688], [3.407, 1.635, 14.361], [10.401, 8.684, 21.17], [7.591, 2.935, 24.478], [3.499, 8.188, 24.908], [4.93, 4.69, 23.372], [3.794, 2.363, 16.107], [9.196, 4.988, 19.267], [1.096, 2.932, 22.91], [3.814, 2.939, 23.093], [3.949, 6.448, 20.444], [1.966, 0.981, 18.374], [2.339, 3.933, 20.272], [4.929, 8.192, 23.37], [4.931, 1.19, 23.372], [0.755, 10.032, 19.18], [1.054, 8.189, 24.869], [8.737, 4.685, 24.91], [3.151, 5.954, 18.691], [10.184, 8.188, 23.394], [7.662, 4.875, 20.895], [10.323, 0.995, 21.266], [2.408, 1.247, 20.512], [1.055, 1.189, 24.869], [8.741, 1.184, 24.91], [0.796, 2.659, 18.628], [9.069, 6.437, 23.1], [3.498, 4.689, 24.907], [8.143, 4.587, 17.657], [6.796, 5.465, 14.603], [0.556, 10.475, 10.648], [1.729, 7.868, 18.083], [8.988, 2.904, 19.765], [1.947, 8.454, 11.696], [0.374, 5.401, 18.068], [0.834, 1.055, 14.379], [6.304, 5.531, 12.031], [4.994, 0.714, 16.658], [8.055, 3.087, 15.117], [2.583, 4.088, 16.228], [2.03, 6.19, 12.23], [10.445, 6.884, 14.648], [7.601, 1.042, 13.528], [8.531, 7.9, 13.408], [3.181, 5.827, 14.376], [8.826, 10.039, 18.068], [7.364, 2.193, 17.438], [6.703, 6.842, 17.198], [4.217, 2.135, 12.29], [3.339, 9.941, 18.345], [3.842, 9.644, 14.872], [2.29, 7.706, 15.638], [9.501, 4.987, 15.768]]}, "structure_after_r2SCAN": {"cell_angstrom": [10.5, 10.5, 30.0], "elements": "Si Si Si O O Si O Si O O O O O Si O Si O Si O O O Si O O Si O O O O O Si Si Si O Si Si O Si O O O O Si O Si O O O O O Si Si O O O Si Si O O O Si O O Si O O O O O O O O Hf O O O Hf O O O O O O O O O O O Hf Hf O O O O Hf O Hf Hf Hf Hf Hf O O O O Hf O Hf O Hf Hf O O O O Hf O O Hf O Hf Hf Hf O O Hf Hf O Hf Hf O O O O Hf O O O O O O O O O O O Sr O Sr O Sr Sr O O O O O Sr Sr Sr O Sr Sr Sr O Sr O Sr", "tags": "100000100111101010100010000011111100110000011010001111111110111101101000122212212212222111111221112121211212122211211122211221112212212111221221111111111111111111111111", "positions_angstrom": [[6.959, 3.988, 14.427], [4.351, 6.326, 8.671], [2.448, 8.462, 7.823], [2.838, 4.144, 5.983], [7.627, 9.33, 5.125], [5.653, 1.527, 7.572], [5.174, 0.768, 8.908], [7.677, 0.293, 5.819], [6.146, 0.677, 6.253], [1.568, 2.08, 12.065], [9.409, 9.003, 9.37], [3.894, 6.326, 10.215], [6.513, 3.278, 13.008], [7.079, 5.138, 5.925], [6.386, 7.892, 11.882], [1.261, 4.443, 6.232], [0.968, 2.284, 9.415], [0.442, 7.311, 6.173], [4.474, 9.223, 10.519], [1.574, 8.473, 6.439], [0.241, 3.421, 5.431], [9.214, 2.897, 5.748], [9.919, 4.368, 9.985], [8.537, 1.519, 5.088], [8.112, 7.9, 5.755], [5.745, 7.101, 8.513], [7.882, 7.853, 7.376], [10.353, 6.924, 7.624], [2.111, 4.46, 10.192], [9.098, 0.589, 15.376], [10.434, 7.807, 9.024], [9.432, 10.285, 10.426], [9.334, 5.732, 10.646], [1.37, 9.656, 13.869], [7.291, 6.694, 8.365], [4.309, 4.074, 6.661], [0.22, 9.14, 16.234], [5.033, 9.966, 17.327], [3.362, 9.729, 8.171], [4.557, 2.524, 6.973], [8.149, 4.062, 5.363], [8.451, 0.153, 7.237], [8.473, 1.536, 8.105], [10.478, 6.862, 10.336], [4.001, 10.35, 9.504], [7.405, 5.312, 7.517], [1.442, 8.413, 9.086], [3.285, 7.091, 7.737], [7.002, 2.208, 8.175], [9.685, 7.836, 5.321], [5.184, 8.924, 12.035], [0.938, 8.457, 14.896], [8.034, 6.323, 9.74], [5.905, 3.496, 15.606], [8.752, 10.066, 11.838], [9.162, 9.767, 16.333], [1.465, 1.375, 10.671], [8.889, 1.095, 9.602], [3.978, 8.255, 12.899], [4.376, 4.826, 8.096], [2.995, 5.327, 11.243], [8.817, 5.699, 12.119], [4.142, 4.536, 12.028], [0.854, 3.895, 9.37], [0.984, 4.418, 7.852], [2.988, 0.833, 10.29], [5.55, 10.376, 12.684], [9.368, 2.627, 7.345], [2.29, 1.346, 16.179], [7.318, 6.586, 5.19], [1.026, 5.926, 5.595], [5.529, 4.662, 5.735], [1.924, 9.9, 20.698], [4.042, 6.624, 22.792], [6.53, 1.377, 24.551], [4.042, 10.123, 22.794], [7.584, 3.064, 20.605], [6.572, 6.624, 22.595], [1.325, 6.62, 22.616], [6.204, 3.077, 19.252], [6.529, 4.875, 24.549], [3.73, 1.37, 24.612], [5.222, 1.341, 20.999], [8.969, 8.371, 24.615], [1.284, 4.87, 24.572], [6.529, 8.38, 24.545], [9.299, 3.117, 22.8], [7.907, 0.991, 20.409], [6.338, 10.169, 20.472], [4.303, 2.956, 20.067], [7.977, 8.944, 20.527], [10.563, 4.768, 20.88], [4.866, 4.833, 20.973], [6.571, 10.131, 22.591], [2.581, 6.621, 24.195], [5.127, 8.658, 16.402], [7.325, 6.991, 20.498], [2.32, 4.512, 17.912], [10.417, 1.368, 23.095], [9.461, 10.2, 19.879], [7.822, 10.122, 24.179], [5.896, 6.687, 19.182], [1.326, 10.122, 22.614], [8.201, 8.596, 15.774], [5.432, 8.304, 21.0], [2.581, 3.119, 24.195], [8.662, 7.001, 18.991], [10.414, 4.868, 23.097], [3.741, 2.713, 18.073], [7.822, 6.621, 24.182], [2.581, 10.121, 24.196], [9.298, 10.119, 22.798], [2.876, 8.255, 20.275], [6.084, 10.026, 18.542], [6.574, 3.12, 22.592], [0.829, 3.028, 20.39], [3.689, 1.876, 14.147], [10.65, 8.854, 20.892], [7.822, 3.118, 24.181], [3.729, 8.371, 24.611], [5.16, 4.873, 23.076], [4.113, 2.547, 15.888], [9.429, 5.188, 18.951], [1.326, 3.115, 22.613], [4.045, 3.122, 22.796], [4.178, 6.642, 20.182], [2.216, 1.142, 18.101], [2.58, 4.094, 19.988], [5.159, 8.375, 23.073], [5.162, 1.373, 23.075], [0.97, 10.228, 18.914], [1.285, 8.372, 24.572], [8.968, 4.868, 24.613], [3.354, 6.151, 18.444], [10.415, 8.371, 23.097], [7.914, 5.059, 20.599], [10.554, 1.19, 20.984], [2.651, 1.412, 20.223], [1.286, 1.372, 24.572], [8.972, 1.367, 24.614], [1.046, 2.84, 18.328], [9.299, 6.62, 22.803], [3.728, 4.872, 24.61], [8.432, 4.824, 17.294], [6.914, 5.63, 14.356], [0.55, 10.52, 10.666], [1.799, 7.989, 17.919], [9.203, 3.096, 19.418], [1.764, 8.374, 11.823], [0.627, 5.592, 17.77], [0.87, 1.464, 14.302], [6.364, 5.502, 11.798], [5.233, 0.82, 16.39], [8.422, 3.348, 14.789], [2.93, 4.294, 15.989], [2.117, 6.116, 12.296], [10.489, 7.385, 14.167], [7.599, 1.078, 13.49], [8.293, 7.947, 13.347], [3.587, 6.107, 14.324], [8.957, 10.251, 17.889], [7.772, 2.39, 17.192], [6.861, 6.955, 16.982], [4.404, 2.185, 12.063], [3.517, 10.056, 17.969], [3.792, 9.898, 14.688], [2.283, 7.776, 15.49], [9.791, 5.301, 15.389]]}, "run_times": ["melt and quench of 2 cells with the learned potential PET-MAD, 64 runs (168 atoms): 3,206 to 5,577 s each on 4 vCPUs (AMD EPYC, Intel Xeon).", "r²SCAN relaxation, 128 runs (168 atoms): 98 to 1,326 s each on 16 vCPUs (AMD EPYC, Intel Xeon).", "HSE06 single point, 4 runs (168 atoms): 426 to 1,154 s each on 16 vCPUs (AMD EPYC, Intel Xeon)."]}